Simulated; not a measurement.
{"material": "amorphous Si₅₆H₃₅O₉ at 1.844 g/cm³", "family": "covalent amorphous films", "design": {"base": "Si", "second": "H", "second_percent": 35, "third": "O", "third_percent": 9, "fourth": null, "fourth_percent": 0, "packing": 85}, "nominal_atomic_percent": {"H": 35.0, "O": 9.0, "Si": 56.0}, "method": "One cell of this glass, which learned potentials quenched from the melt and DFT then relaxed. One cell's values scatter about the glass's. Springs hindered gas molecules from forming while it was hot, and O from bonding to C or H. The density is an input. So fast a quench leaves far more dangling bonds than a real film has, and the composition may really crystallise or unmix. VASP then calculated the cells in r²SCAN+rVV10 at one k-point, without spin. A cell counts as relaxed if no force is over 0.15 eV/Å. A learned potential proposes how the ions follow a strain or a field, and directions in which it slides are pinned. That can leave one cell's modulus a fifth too high. The moduli are Voigt's averages, an upper bound. Neighbours are counted within 0.4 Å of the sum of their covalent radii but not across four-membered rings, and their means are over the atoms other than hydrogen. The mean bond length averages each kind of bond's median, and leaves out bonds to hydrogen. The formation energy is from the elements' crystals and molecules, whose runs had their own cutoff and k-meshes, with no correction. The electrons' responses are plain r²SCAN's. The spectrum is of independent electrons on a finer mesh, with the empty bands raised by HSE06's shift. The index is at 633 nm, from ε∞ in a finite field, with that spectrum's dispersion. A defect's absorption can pull a cell's index below √ε∞.", "check_against_measurements": {"summary": "Against measurements on deposited films, at their measured densities, this method's mean error, and its root-mean-square error in a change, were: Young's modulus 15% high and 31% (9 cases, and 4 with no value); index 31% high and 76% (10 cases, and 7 with no value); dielectric constant κ 4% low and 23% (13 cases, and 1 with no value). Over amorphous materials of all sorts, they were 1% high and 2% for 50 bond lengths, and 1% high and 13% for 53 coordination numbers. The index did no better than predicting no change. No formation energy or thermal conductivity was compared.", "properties": {"Young's modulus": {"bar": "missed, with an error in a change of 31%, against a bar of 22% and 143% for predicting no change", "least_change_taken_as_resolved": "37%"}, "dielectric constant κ": {"bar": "missed, with an error in a change of 23%, against a bar of 15% and 40% for predicting no change", "least_change_taken_as_resolved": "27%"}, "mean bond length": {"bar": "missed, with an error in a change of 2.7% among films, against a bar of 2% and 22% for predicting no change", "least_change_taken_as_resolved": "4%"}, "mean coordination number": {"bar": "missed, with an error in a change of 13% (15% among films), against a bar of 10% and 69% for predicting no change", "least_change_taken_as_resolved": "17%"}}, "failed": {"refractive index": "an error in a change of 76%, against a bar of 3.5% and 18% for predicting no change"}}, "atoms_in_the_cell": {"H": 46, "O": 12, "Si": 73}, "density_g_per_cm3": 1.844, "youngs_modulus_gpa": 44.643, "mean_coordination": 3.671, "mean_bond_length_angstrom": 2.217, "formation_energy_ev_per_atom": -0.226, "pressure_gpa": 0.688, "bulk_modulus_gpa": 31.161, "shear_modulus_gpa": 17.698, "hse06_gap_between_levels_at_gamma_ev": 0.564, "failures": ["It gave no response to a field. Its ε∞ was very uneven or far too large, as a level in the gap can make it, and is left out."], "structure_from_the_learned_potential": {"cubic_cell_side_angstrom": 12.726, "positions_angstrom": {"H": [[6.559, 6.606, 10.163], [5.124, 10.653, 1.535], [11.712, 5.587, 10.023], [8.672, 10.387, 5.008], [9.768, 5.653, 1.864], [3.092, 5.195, 8.512], [10.564, 0.364, 3.442], [10.928, 4.465, 7.546], [3.534, 11.109, 3.467], [3.206, 0.749, 10.181], [9.905, 2.743, 6.214], [12.568, 8.86, 5.249], [1.25, 11.629, 8.635], [7.314, 5.465, 6.05], [0.74, 11.882, 3.759], [8.894, 5.249, 10.662], [2.022, 6.563, 1.804], [0.241, 12.379, 1.461], [9.339, 3.655, 12.36], [3.038, 6.865, 10.549], [1.292, 3.979, 7.286], [12.262, 0.289, 9.534], [7.118, 3.434, 3.734], [4.935, 0.094, 6.283], [8.818, 1.979, 10.17], [11.953, 9.787, 7.621], [9.743, 7.314, 10.106], [10.774, 2.717, 3.943], [7.672, 0.954, 3.391], [11.014, 12.093, 1.135], [10.692, 10.718, 2.553], [8.721, 6.795, 4.868], [12.469, 12.199, 6.128], [8.174, 1.733, 4.931], [6.55, 11.96, 4.817], [12.53, 1.589, 2.788], [10.388, 12.662, 8.162], [1.28, 10.733, 6.311], [1.526, 6.474, 9.002], [12.24, 1.707, 6.934], [2.244, 5.906, 12.551], [3.303, 4.917, 2.651], [1.117, 7.702, 12.043], [1.419, 12.349, 10.91], [2.47, 12.039, 2.091], [1.324, 7.077, 6.692]], "O": [[11.988, 5.081, 12.525], [11.608, 2.664, 0.676], [11.0, 5.511, 4.41], [0.672, 1.789, 11.708], [10.846, 0.675, 11.763], [0.653, 4.353, 4.886], [11.359, 3.147, 10.821], [0.459, 6.722, 3.743], [1.316, 3.675, 0.624], [3.214, 2.978, 11.602], [12.357, 4.554, 2.446], [1.014, 4.208, 10.768]], "Si": [[12.156, 4.58, 10.962], [4.646, 0.798, 1.837], [12.295, 9.928, 10.616], [6.145, 10.534, 4.955], [1.038, 9.168, 12.272], [4.324, 4.178, 11.134], [8.866, 9.037, 7.706], [7.029, 7.081, 4.283], [3.485, 6.265, 11.835], [9.788, 10.372, 6.006], [3.222, 9.104, 8.113], [7.982, 11.915, 0.632], [10.191, 12.131, 12.643], [2.751, 10.8, 6.539], [0.647, 9.367, 1.845], [3.86, 10.222, 4.615], [4.948, 6.794, 5.552], [5.189, 8.006, 7.555], [8.736, 1.831, 6.295], [4.095, 10.313, 9.919], [8.512, 10.115, 9.746], [4.522, 11.575, 0.519], [6.696, 9.752, 7.113], [6.168, 2.394, 0.946], [8.449, 4.789, 12.005], [1.857, 3.832, 5.913], [5.119, 7.842, 2.312], [6.869, 9.156, 3.244], [3.595, 7.974, 4.055], [12.483, 4.022, 0.964], [6.257, 0.311, 9.793], [4.095, 4.556, 5.679], [4.052, 12.654, 9.279], [1.409, 7.621, 8.078], [4.813, 2.902, 7.221], [6.803, 6.133, 2.222], [3.237, 9.959, 12.073], [6.231, 3.936, 2.644], [6.067, 6.226, 8.793], [1.638, 3.12, 11.842], [7.389, 2.287, 9.873], [9.351, 12.457, 7.112], [4.511, 8.104, 0.099], [11.507, 1.441, 3.832], [12.679, 0.896, 5.767], [11.13, 9.294, 2.482], [12.185, 8.713, 8.635], [6.499, 3.514, 11.656], [6.325, 11.799, 11.753], [7.763, 9.629, 1.15], [1.645, 7.496, 2.889], [6.73, 8.193, 12.27], [9.996, 5.62, 7.404], [7.5, 11.672, 8.362], [12.512, 5.264, 3.885], [10.228, 7.448, 8.704], [7.016, 0.617, 2.11], [11.144, 8.833, 4.826], [3.162, 1.793, 3.324], [0.477, 11.926, 9.867], [10.249, 6.655, 5.326], [8.804, 6.368, 0.956], [7.701, 5.149, 7.463], [4.382, 4.535, 8.847], [7.138, 2.919, 7.642], [1.1, 11.576, 2.354], [9.743, 8.553, 0.713], [2.207, 1.51, 5.463], [10.165, 10.043, 11.525], [3.649, 0.351, 6.988], [4.075, 3.914, 3.451], [11.765, 1.982, 11.913], [6.367, 9.753, 10.61]]}}, "structure_relaxed_by_dft": {"cubic_cell_side_angstrom": 12.726, "positions_angstrom": {"H": [[6.585, 6.499, 10.14], [5.097, 10.672, 1.602], [11.702, 5.513, 9.949], [8.708, 10.401, 4.939], [9.764, 5.699, 1.971], [3.026, 5.231, 8.499], [10.575, 0.397, 3.368], [10.787, 4.365, 7.507], [3.514, 11.104, 3.465], [3.19, 0.714, 10.21], [9.727, 2.734, 5.961], [12.604, 8.849, 5.286], [1.47, 11.486, 8.853], [7.248, 5.465, 5.973], [0.689, 11.889, 3.715], [9.049, 5.181, 10.724], [2.054, 6.605, 1.811], [0.278, 12.399, 1.374], [9.296, 3.576, 12.473], [3.146, 6.924, 10.568], [1.209, 3.982, 7.257], [12.4, 0.22, 9.445], [7.122, 3.456, 3.691], [5.022, 0.129, 6.316], [8.853, 2.038, 10.14], [11.918, 9.81, 7.643], [9.749, 7.29, 10.1], [10.785, 2.749, 3.864], [7.642, 1.003, 3.343], [11.084, 11.963, 1.119], [10.699, 10.736, 2.65], [8.779, 6.816, 4.787], [12.446, 12.218, 6.091], [7.905, 1.556, 4.942], [6.558, 11.998, 4.813], [12.585, 1.602, 2.738], [10.405, 0.004, 8.119], [1.264, 10.859, 6.353], [1.563, 6.584, 9.128], [12.249, 1.745, 6.885], [2.225, 5.922, 12.525], [3.241, 4.899, 2.606], [1.153, 7.652, 12.04], [1.373, 12.302, 11.095], [2.486, 12.04, 2.104], [1.39, 7.039, 6.767]], "O": [[11.967, 5.063, 12.484], [11.615, 2.647, 0.674], [11.002, 5.513, 4.431], [0.708, 1.769, 11.732], [10.896, 0.612, 11.795], [0.653, 4.345, 4.822], [11.376, 3.082, 10.812], [0.436, 6.738, 3.719], [1.313, 3.688, 0.632], [3.245, 2.997, 11.639], [12.315, 4.593, 2.411], [1.03, 4.181, 10.764]], "Si": [[12.157, 4.532, 10.927], [4.626, 0.86, 1.704], [12.272, 9.876, 10.638], [6.146, 10.577, 4.988], [1.053, 9.121, 12.263], [4.328, 4.208, 11.155], [8.865, 9.03, 7.679], [6.9, 7.082, 4.258], [3.502, 6.287, 11.873], [9.781, 10.38, 5.989], [3.214, 9.182, 8.127], [8.004, 11.883, 0.663], [10.22, 12.07, 12.66], [2.737, 10.909, 6.559], [0.637, 9.383, 1.828], [3.852, 10.278, 4.651], [4.883, 6.795, 5.58], [5.163, 8.041, 7.564], [8.62, 1.775, 6.219], [4.148, 10.314, 9.951], [8.505, 10.074, 9.746], [4.539, 11.557, 0.526], [6.699, 9.767, 7.133], [6.167, 2.427, 0.859], [8.514, 4.778, 12.058], [1.803, 3.831, 5.898], [5.083, 7.884, 2.387], [6.871, 9.192, 3.289], [3.53, 8.021, 4.118], [12.465, 4.027, 0.944], [6.308, 0.322, 9.856], [4.027, 4.548, 5.664], [4.106, 12.664, 9.331], [1.42, 7.665, 8.125], [4.772, 2.924, 7.27], [6.779, 6.134, 2.189], [3.252, 9.949, 12.094], [6.215, 3.936, 2.606], [6.019, 6.231, 8.774], [1.658, 3.114, 11.858], [7.413, 2.321, 9.868], [9.357, 12.456, 7.093], [4.559, 8.103, 0.146], [11.528, 1.472, 3.76], [12.674, 0.911, 5.723], [11.132, 9.313, 2.522], [12.151, 8.709, 8.628], [6.535, 3.598, 11.617], [6.372, 11.735, 11.769], [7.724, 9.598, 1.159], [1.626, 7.526, 2.894], [6.784, 8.091, 12.261], [9.92, 5.576, 7.394], [7.536, 11.676, 8.404], [12.492, 5.277, 3.857], [10.196, 7.416, 8.682], [7.003, 0.669, 2.053], [11.176, 8.828, 4.857], [3.223, 1.799, 3.323], [0.542, 11.859, 9.959], [10.24, 6.658, 5.331], [8.823, 6.375, 0.999], [7.62, 5.154, 7.399], [4.306, 4.575, 8.876], [7.109, 2.906, 7.631], [1.096, 11.597, 2.313], [9.739, 8.554, 0.759], [2.204, 1.52, 5.401], [10.139, 9.993, 11.539], [3.747, 0.44, 7.033], [4.069, 3.959, 3.424], [11.791, 1.94, 11.923], [6.386, 9.684, 10.639]]}}, "run_times": ["melt and quenches on learned NEPs in LAMMPS, and an anneal on PET-MAD-S 1.6, 6 runs (130 to 132 atoms): 7,752 to 8,221 s each on 4 vCPUs (AMD EPYC).", "r²SCAN+rVV10 relaxation in VASP, 6 runs (130 to 132 atoms): 588 to 2,159 s each on 16 vCPUs (AMD EPYC, Intel Xeon).", "r²SCAN response to a field in VASP, 4 runs (131 to 132 atoms): 1,903 to 2,511 s each on 16 vCPUs (AMD EPYC, Intel Xeon).", "r²SCAN+rVV10 force constants in VASP, 4 runs (131 to 132 atoms): 1,107 to 1,960 s each on 16 vCPUs (AMD EPYC, Intel Xeon).", "r²SCAN+rVV10 elastic constants in VASP, 6 runs (130 to 132 atoms): 1,657 to 2,328 s each on 16 vCPUs (AMD EPYC, Intel Xeon).", "HSE06 levels in VASP, 4 runs (131 to 132 atoms): 111 to 185 s each on 16 vCPUs (AMD EPYC, Intel Xeon).", "r²SCAN optical spectrum in VASP, 4 runs (131 to 132 atoms): 762 to 970 s each on 16 vCPUs (AMD EPYC, Intel Xeon).", "r²SCAN response to a field in VASP (again, by damped steps, as the Born charges had missed their sum rule), 2 runs (131 to 132 atoms): 11,233 to 11,572 s each on 16 vCPUs (AMD EPYC)."]}